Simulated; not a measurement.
{"formula": "Ca4PbPo5", "space_group": "I4/mmm", "property": "Bader charges", "method": {"name": "r²SCAN+rVV10, with Bader's analysis of the density", "program": "our DFT code", "known_error": "In our tests on over 100 crystals, our DFT code's and VASP's mean charges of an element differed by 0.01 e in the median, and by about 0.3 e at most, in perchlorates, where our DFT code's match a calculation with all the electrons."}, "notes": ["Sites are numbered by element in the order of the structure's list, and are given only where an element's atoms differ by 0.05 e or more.", "A Bader charge is not an oxidation state: in a salt it's usually smaller, and in an alloy it also counts how the atoms share the space.", "Our own script averages the atoms' charges, and gives any maximum of the density on a bond between two like atoms of a non-metal or metalloid to those atoms.", "The values leave out spin–orbit coupling.", "The remaining notes are on the crystal's structure and ground state.", "Nearly all the compounds of Po from which the hull is built are copies of like elements' compounds, so a missing competing phase is likelier than usual.", "The ground state's two gaps alone don't show whether spin–orbit coupling has inverted the bands.", "Without spin–orbit coupling, the gap in r²SCAN+rVV10 of a compound of Pb, Bi or Po can be far wider than the real one, as it is in PbTe and Bi₂Te₃.", "With spin–orbit coupling a gap in r²SCAN+rVV10 is usually too narrow, unless the bands are inverted, so it needn't be nearer the real one than the gap without."], "values": {"mean_charges_e": {"Ca": 1.46, "Pb": 0.65, "Po": -1.29}, "charges_of_unlike_sites_e": {"Po1": -0.89, "Po2": -1.33, "Po3": -1.46}, "mean_basin_volumes_Å3": {"Ca": 15.5, "Pb": 28.2, "Po": 51.7}}, "structure": {"cell": {"a": 4.617, "c": 32.703}, "sites": [["Ca", "4e", 0, 0, 0.2008], ["Ca", "4e", 0, 0, 0.3996], ["Pb", "2a", 0, 0, 0], ["Po", "2b", 0, 0, 0.5], ["Po", "4e", 0, 0, 0.1011], ["Po", "4e", 0, 0, 0.2999]], "relaxed_in": "r²SCAN+rVV10", "starting_structure": "a guess, made by putting other elements into another crystal's structure, with its cell estimated from like compounds, by learned potentials and a fit to DFT's volumes"}, "ground_state": {"method": "r²SCAN+rVV10", "program": "our DFT code", "energy_above_hull_meV_per_atom": 8, "magnetic_order": "none"}, "run_times": {"this_property": ["Our DFT code, r²SCAN+rVV10 single point with Bader charges (10 atoms, 128 k-points): 43 s on 4 vCPUs (Intel Xeon)."]}}